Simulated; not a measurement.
{"material": "amorphous SiO₂/largely crystalline HfO₂ with an oxide layer of 50% Ba and 50% Sr", "family": "dipole layers between amorphous silica and largely crystalline hafnia", "design": {"dopant": "Ba", "codopant": "Sr", "share": 50}, "added_cations_1e14_per_cm2": {"Ba": 3.63, "Sr": 3.63}, "method": "Learned potentials made this structure. NEP89 quenched the two films, and PET-MAD relaxed them, and then, with every mass set to 25 u, melted the middle of the stack at 5000 K, held it at 3200 K for 4.5 ps, cooled it to 1400 K in 9 ps and then to 100 K, and relaxed it. r²SCAN at 500 eV (PAW, Γ point, dipole correction) then relaxed it for up to 12 steps, towards 0.12 eV/Å. Atoms tagged 0 stayed where the potentials put them, and those tagged 2 moved as one body. The undoped stacks' and crystalline oxides' values were calculated beforehand in the DFT code, with the same PAW files. A threshold shift is the vacuum step of a blank, which is the same stack with a layer of HfO₂, less this stack's.", "check_against_measurements": "This method missed its check: for six elements, differences between mean shifts were 0.32 V off, where 0.25 was allowed and predicting no change gives 0.44. That supports a large change's direction, and not its size. The other quantities are unchecked. No measured shift was compared for Ba. Measured with Sr alone, in other stacks: the most negative of five caps of unknown dose (Kirsch et al., Applied Physics Letters, 2008), whose shifts were 0.25 to 0.6 V in size (Sivasubramani et al., VLSI Symposium 2007).", "limits": "There is no silicon channel, gate metal or fixed charge, and the layer was put at the interface by hand. The potentials have no explicit long-range electrostatics. PET-MAD's energies favour large dipoles more than r²SCAN's do, so it probably exaggerates differences between layers. The slab's free faces can set its gap. The melt's height is fixed by an assumed volume for each oxide, which the added thickness mostly repeats.", "note": "This is one small glass. Its step scatters from glass to glass by 0.6 to 1.2 V, depending on the layer, so only the mean of many is a prediction. A state's shares are as the DFT code divides it among the atoms, and another division would give other shares.", "zero_of_the_shifts": "The blank only adds HfO₂ to HfO₂, which should shift nothing, yet its vacuum step lies 0.26 ± 0.05 V from that of the stack with no layer, for an unknown cause. So the zero of these shifts is unsure by about that much, and those from the blank were mostly more negative than the measured ones.", "threshold_shift_of_all_cells_V": {"mean": -1.174, "standard_error": 0.09, "cells": 127, "mean_from_the_stack_with_no_layer": -0.912}, "r2SCAN": {"vacuum_step_hafnia_less_silica_eV": -0.587, "slab_gap_eV": 4.28, "highest_filled_state_shares": {"Si": 0.0, "O": 0.95, "Hf": 0.04, "Sr": 0.0, "Ba": 0.0}, "lowest_empty_state_shares": {"Si": 0.15, "O": 0.61, "Hf": 0.12, "Sr": 0.09, "Ba": 0.04}, "threshold_shift_V": -0.831, "largest_force_left_eV_per_angstrom": 0.07, "dopants": {"Ba": {"effective_coordination_number": 5.75, "oxygen_bond_angstrom": 2.73, "share_of_its_oxygens_on_Si": 0.48, "share_of_its_oxygens_on_Hf": 0.76}, "Sr": {"effective_coordination_number": 4.84, "oxygen_bond_angstrom": 2.482, "share_of_its_oxygens_on_Si": 0.5, "share_of_its_oxygens_on_Hf": 0.61}}, "Si_O_Si_bridges": 42, "oxygens_on_one_Si": 12, "O_O_bonds": 0}, "structure_from_the_learned_potentials": {"cell_angstrom": [10.5, 10.5, 30.0], "elements": "Si O O Si Si Si Si O O Si Si O Si O O O O O O Si O O Si O O O O Si O Si O Si O O O O O O Si O O O Si O Si O Si Si O Si O Si Si O O Si O O O O O O O Si O Si O O O O O O O O O Hf Hf Hf O O O Hf O Hf O Hf O Hf Hf Hf O O O Hf O O Hf Hf O O Hf Hf O O O Hf O O Hf O O Hf O O O O O Hf Hf O O Hf O O Hf O O Hf Hf O O O O O O O O O O O Hf O O O Sr O O O O O Ba Sr Sr Ba O Sr O O Ba Ba", "tags": "0001100000110101011101100110010111110111010011111000110111100100101010101212122222122221221121121121212111221112112121221122122221112112112111221111111111111111", "positions_angstrom": [[0.76, 0.581, 6.18], [4.452, 4.374, 8.346], [8.65, 3.185, 7.069], [0.244, 5.911, 13.984], [9.844, 6.637, 11.913], [4.683, 7.5, 6.879], [5.706, 1.906, 6.272], [0.191, 9.733, 6.886], [2.17, 0.05, 5.527], [8.631, 1.666, 6.48], [6.309, 7.539, 10.978], [6.624, 4.44, 9.995], [9.533, 9.768, 8.029], [6.72, 7.876, 16.291], [4.379, 6.017, 6.266], [0.705, 5.831, 12.393], [1.183, 1.844, 7.105], [1.713, 2.312, 11.26], [8.736, 5.902, 11.038], [8.436, 1.973, 12.239], [5.341, 3.475, 6.008], [5.845, 10.409, 9.666], [8.288, 4.499, 10.354], [3.704, 10.429, 7.782], [3.813, 7.754, 8.235], [5.426, 0.098, 12.352], [10.248, 8.043, 11.282], [9.352, 4.511, 7.673], [2.787, 3.875, 6.369], [5.265, 7.11, 16.428], [4.206, 8.718, 5.889], [0.565, 7.724, 16.22], [10.46, 9.742, 9.381], [9.517, 7.332, 16.462], [0.136, 4.596, 14.821], [7.774, 0.841, 11.254], [7.197, 1.58, 5.729], [7.174, 8.876, 11.397], [4.947, 4.643, 9.856], [1.059, 9.256, 16.234], [8.646, 0.603, 7.722], [4.089, 3.562, 10.773], [1.56, 3.396, 7.316], [2.054, 3.38, 8.862], [3.661, 7.524, 9.828], [1.091, 7.077, 14.778], [0.823, 9.012, 10.541], [2.811, 2.681, 10.129], [2.161, 8.102, 10.198], [7.62, 7.162, 8.028], [9.89, 1.242, 5.487], [4.726, 0.668, 8.812], [6.472, 10.35, 11.168], [1.998, 1.069, 13.59], [8.622, 8.436, 8.025], [1.099, 1.161, 12.264], [6.94, 7.042, 9.511], [3.629, 1.33, 9.795], [6.256, 6.467, 12.126], [9.582, 4.357, 9.269], [0.354, 4.46, 7.037], [1.296, 10.167, 11.572], [4.675, 0.869, 5.552], [4.265, 4.461, 6.721], [8.586, 3.362, 11.423], [3.661, 10.243, 6.157], [4.086, 5.991, 10.182], [8.454, 5.859, 7.444], [4.796, 8.25, 10.727], [5.608, 1.663, 7.889], [7.438, 2.22, 13.46], [6.298, 7.531, 7.141], [2.661, 1.82, 20.193], [6.547, 1.572, 24.511], [4.143, 2.723, 15.64], [5.109, 1.571, 22.985], [4.661, 1.22, 16.762], [10.364, 5.067, 22.981], [6.221, 10.32, 22.698], [8.992, 5.065, 24.449], [3.695, 6.827, 22.506], [10.359, 1.571, 22.982], [9.274, 6.663, 13.494], [5.106, 8.572, 22.991], [3.693, 10.324, 22.503], [7.694, 10.32, 24.083], [8.953, 3.311, 22.498], [4.988, 7.107, 19.88], [7.697, 6.819, 24.084], [7.698, 3.316, 24.081], [2.898, 0.344, 16.757], [2.565, 4.236, 19.541], [3.736, 8.576, 24.463], [6.665, 4.383, 18.099], [5.084, 1.332, 20.784], [8.947, 6.821, 22.499], [3.237, 10.463, 20.476], [10.026, 10.249, 20.054], [1.295, 8.572, 24.51], [8.32, 2.934, 18.233], [2.444, 6.821, 24.088], [8.513, 2.888, 20.353], [6.23, 3.319, 22.69], [10.132, 4.117, 19.981], [10.265, 8.524, 20.909], [4.256, 3.341, 20.176], [0.98, 3.319, 22.69], [6.553, 5.067, 24.511], [1.052, 2.803, 19.318], [6.578, 8.353, 19.212], [7.274, 4.425, 16.286], [2.446, 3.319, 24.084], [8.043, 5.928, 18.548], [8.944, 9.462, 18.425], [0.973, 6.821, 22.697], [3.306, 7.633, 19.185], [0.971, 10.322, 22.697], [6.198, 10.342, 19.695], [2.442, 10.322, 24.087], [8.988, 8.571, 24.454], [5.346, 6.216, 17.889], [8.53, 0.973, 17.662], [3.737, 1.572, 24.46], [3.702, 3.318, 22.502], [7.998, 7.746, 17.837], [6.222, 6.822, 22.7], [1.3, 5.068, 24.51], [10.358, 8.572, 22.983], [5.113, 5.068, 22.987], [4.271, 10.262, 18.777], [1.623, 9.77, 19.479], [4.92, 8.913, 20.908], [8.944, 10.322, 22.496], [4.853, 5.263, 20.742], [8.006, 0.838, 20.029], [6.548, 8.57, 24.513], [6.77, 3.677, 20.12], [5.255, 0.282, 15.151], [1.295, 1.574, 24.512], [10.361, 1.616, 20.891], [2.633, 9.049, 17.701], [1.08, 3.269, 17.419], [3.741, 5.07, 24.455], [8.987, 1.566, 24.456], [9.638, 4.666, 16.986], [6.5, 0.567, 17.809], [9.995, 1.45, 12.564], [1.448, 7.123, 17.442], [10.427, 1.127, 18.438], [4.992, 6.138, 15.203], [3.067, 4.731, 16.69], [0.899, 1.344, 15.81], [4.872, 2.129, 13.456], [7.492, 9.928, 14.33], [4.913, 3.175, 18.261], [7.042, 5.343, 14.074], [4.055, 8.199, 16.523], [8.985, 0.77, 15.837], [3.45, 9.292, 13.933], [1.114, 6.522, 19.971]]}, "structure_after_r2SCAN": {"cell_angstrom": [10.5, 10.5, 30.0], "elements": "Si O O Si Si Si Si O O Si Si O Si O O O O O O Si O O Si O O O O Si O Si O Si O O O O O O Si O O O Si O Si O Si Si O Si O Si Si O O Si O O O O O O O Si O Si O O O O O O O O O Hf Hf Hf O O O Hf O Hf O Hf O Hf Hf Hf O O O Hf O O Hf Hf O O Hf Hf O O O Hf O O Hf O O Hf O O O O O Hf Hf O O Hf O O Hf O O Hf Hf O O O O O O O O O O O Hf O O O Sr O O O O O Ba Sr Sr Ba O Sr O O Ba Ba", "tags": "0001100000110101011101100110010111110111010011111000110111100100101010101212122222122221221121121121212111221112112121221122122221112112112111221111111111111111", "positions_angstrom": [[0.76, 0.581, 6.18], [4.452, 4.374, 8.346], [8.65, 3.185, 7.069], [0.5, 5.947, 13.958], [9.964, 6.631, 11.928], [4.683, 7.5, 6.879], [5.706, 1.906, 6.272], [0.191, 9.733, 6.886], [2.17, 0.05, 5.527], [8.631, 1.666, 6.48], [6.344, 7.564, 10.971], [6.645, 4.475, 9.988], [9.533, 9.768, 8.029], [7.012, 8.142, 16.299], [4.379, 6.017, 6.266], [0.872, 5.866, 12.337], [1.183, 1.844, 7.105], [1.728, 2.369, 11.246], [8.833, 5.933, 11.045], [8.492, 2.012, 12.217], [5.341, 3.475, 6.008], [5.851, 10.433, 9.679], [8.31, 4.55, 10.362], [3.704, 10.429, 7.782], [3.813, 7.754, 8.235], [5.482, 0.147, 12.362], [10.308, 8.081, 11.347], [9.352, 4.511, 7.673], [2.787, 3.875, 6.369], [5.572, 7.355, 16.43], [4.206, 8.718, 5.889], [0.862, 7.899, 16.14], [10.452, 9.734, 9.382], [9.802, 7.588, 16.411], [0.524, 4.645, 14.823], [7.807, 0.888, 11.24], [7.197, 1.58, 5.729], [7.201, 8.906, 11.372], [4.962, 4.667, 9.851], [1.421, 9.408, 16.085], [8.646, 0.603, 7.722], [4.12, 3.573, 10.761], [1.56, 3.396, 7.316], [2.054, 3.38, 8.862], [3.672, 7.539, 9.831], [1.312, 7.18, 14.7], [0.845, 9.046, 10.552], [2.833, 2.704, 10.124], [2.178, 8.134, 10.19], [7.62, 7.162, 8.028], [9.89, 1.242, 5.487], [4.726, 0.668, 8.812], [6.51, 10.382, 11.175], [2.069, 1.14, 13.555], [8.622, 8.436, 8.025], [1.148, 1.209, 12.249], [6.968, 7.041, 9.511], [3.629, 1.345, 9.781], [6.312, 6.467, 12.092], [9.582, 4.357, 9.269], [0.354, 4.46, 7.037], [1.325, 10.23, 11.535], [4.675, 0.869, 5.552], [4.265, 4.461, 6.721], [8.594, 3.417, 11.434], [3.661, 10.243, 6.157], [4.076, 5.997, 10.181], [8.454, 5.859, 7.444], [4.827, 8.252, 10.708], [5.608, 1.663, 7.889], [7.529, 2.256, 13.464], [6.298, 7.531, 7.141], [2.959, 2.056, 20.135], [6.798, 1.825, 24.486], [4.35, 2.924, 15.604], [5.36, 1.824, 22.96], [4.917, 1.447, 16.754], [10.616, 5.319, 22.956], [6.472, 10.573, 22.673], [9.243, 5.318, 24.424], [3.946, 7.079, 22.481], [10.61, 1.823, 22.957], [9.458, 6.594, 13.526], [5.358, 8.825, 22.966], [3.944, 10.577, 22.478], [7.945, 10.572, 24.058], [9.204, 3.564, 22.473], [5.306, 7.361, 19.864], [7.948, 7.071, 24.058], [7.949, 3.568, 24.056], [3.148, 0.572, 16.744], [2.854, 4.49, 19.54], [3.987, 8.829, 24.438], [6.968, 4.626, 18.087], [5.367, 1.573, 20.751], [9.198, 7.074, 22.474], [3.537, 10.707, 20.441], [10.321, 10.495, 20.02], [1.546, 8.824, 24.485], [8.632, 3.201, 18.226], [2.695, 7.074, 24.063], [8.802, 3.152, 20.347], [6.481, 3.572, 22.665], [10.428, 4.387, 19.997], [10.548, 8.772, 20.876], [4.547, 3.592, 20.152], [1.232, 3.571, 22.665], [6.804, 5.32, 24.486], [1.341, 3.065, 19.328], [6.884, 8.613, 19.182], [7.562, 4.625, 16.271], [2.697, 3.571, 24.059], [8.357, 6.179, 18.51], [9.254, 9.718, 18.392], [1.224, 7.073, 22.672], [3.629, 7.859, 19.151], [1.222, 10.574, 22.672], [6.487, 10.598, 19.659], [2.693, 10.575, 24.062], [9.239, 8.824, 24.428], [5.663, 6.462, 17.878], [8.83, 1.236, 17.651], [3.988, 1.824, 24.434], [3.954, 3.57, 22.477], [8.307, 7.998, 17.822], [6.473, 7.074, 22.674], [1.552, 5.321, 24.485], [10.609, 8.824, 22.958], [5.364, 5.321, 22.961], [4.563, 10.506, 18.73], [1.927, 9.978, 19.455], [5.2, 9.176, 20.874], [9.195, 10.574, 22.471], [5.137, 5.511, 20.717], [8.294, 1.091, 19.994], [6.799, 8.823, 24.488], [7.057, 3.926, 20.093], [5.469, 0.485, 15.156], [1.546, 1.827, 24.487], [10.637, 1.867, 20.865], [2.91, 9.268, 17.675], [1.371, 3.541, 17.436], [3.992, 5.322, 24.43], [9.238, 1.818, 24.431], [9.937, 4.912, 16.965], [6.79, 0.849, 17.778], [10.04, 1.488, 12.522], [1.725, 7.309, 17.386], [10.737, 1.378, 18.411], [5.28, 6.391, 15.204], [3.364, 4.974, 16.7], [1.186, 1.644, 15.808], [4.984, 2.231, 13.423], [7.699, 10.148, 14.401], [5.2, 3.433, 18.229], [7.171, 5.368, 14.052], [4.359, 8.439, 16.527], [9.267, 1.036, 15.827], [3.587, 9.44, 14.021], [1.449, 6.781, 19.987]]}, "run_times": ["melt and quench of 2 cells with the learned potential PET-MAD, 64 runs (160 atoms): 2,020 to 5,320 s each on 4 vCPUs (AMD EPYC, Intel Xeon).", "r²SCAN relaxation, 127 runs (160 atoms): 115 to 1,219 s each on 16 vCPUs (AMD EPYC, Intel Xeon).", "HSE06 single point, 4 runs (160 atoms): 393 to 486 s each on 16 vCPUs (AMD EPYC)."]}